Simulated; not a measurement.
{"formula": "LiMg3(PO4)(P2O7)", "space_group": "Pnma", "property": "effective masses", "method": {"name": "r²SCAN without spin–orbit coupling or phonons, as the bare bands' conductivity masses, averaged over each edge's carriers at 300 K", "program": "The DFT code and BoltzTraP2 26.3.1", "known_error": "We have no test on bands as narrow as its holes', whose masses depend strongly on the functional, and whose real carriers often hop as small polarons, while in our tests the electrons' masses of 12 semiconductors were 8% off HSE06's."}, "notes": ["A carrier's mass is the harmonic mean over directions.", "The distance to the next band is the least at one k-point, among the states within 0.1 eV of the edge.", "The remaining notes are on the crystal's structure and ground state.", "The gap in r²SCAN is typically 20 to 30% too narrow, by our tests."], "structure": {"cell": {"a": 9.057, "b": 10.596, "c": 8.279}, "sites": [["Li", "4c", 0.1882, 0.25, 0.0233], ["Mg", "4a", 0, 0, 0], ["Mg", "8d", 0.0445, 0.0904, 0.3591], ["P", "4c", 0.3507, 0.25, 0.289], ["P", "8d", 0.2124, 0.1087, 0.7136], ["O", "4c", 0.1819, 0.25, 0.3083], ["O", "4c", 0.2607, 0.25, 0.6618], ["O", "4c", 0.391, 0.25, 0.1064], ["O", "8d", 0.076, 0.6319, 0.8563], ["O", "8d", 0.0997, 0.063, 0.5889], ["O", "8d", 0.1508, 0.1156, 0.8827], ["O", "8d", 0.1482, 0.5291, 0.2007]], "relaxed_in": "r²SCAN", "starting_structure": "a measured one from the Crystallography Open Database"}, "values": {"electron_mass_mₑ": 0.5, "electron_masses_by_direction_mₑ": {"along b": 0.47, "along a": 0.51, "along c": 0.53}, "electron_density_of_states_mass_mₑ": 0.5, "effective_density_of_conduction_states_at_300_K_per_cm3": 8.8e+18, "conduction_bottom_at": "Γ", "distance_to_the_next_conduction_band_eV": 1.39, "hole_mass_mₑ": 8.9, "hole_masses_by_direction_mₑ": {"along a": 5.9, "along b": 10, "along c": 15}, "hole_density_of_states_mass_mₑ": 8.7, "effective_density_of_valence_states_at_300_K_per_cm3": 6.4e+20, "valence_top_at": "Γ", "distance_to_the_next_valence_band_eV": 0.0}, "ground_state": {"method": "r²SCAN", "program": "dft", "energy_above_hull_meV_per_atom": 0, "magnetic_order": "none"}, "run_times": {"this_property": ["r²SCAN single point with band energies, 6 runs (72 atoms, 3×3×3 k-mesh): from 11 s (bands at 1 k-point) to 2.2 min (bands at 320 k-points) on 16 vCPUs (AMD EPYC), summing to 8.1 min.", "BoltzTraP2, band interpolation and Boltzmann transport (72 atoms, 15 bands, 271 irreducible k-points): 4 s on 4 vCPUs (AMD EPYC).", "Together these used 2.2 vCPU-hours."]}}